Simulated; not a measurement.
{"formula": "BeO", "space_group": "P6_3mc", "property": "a calculation that gave no result", "of": {"calculation": "a search for hops in a learned potential", "settings": {"ion": "O", "by": "interstitial"}}, "method": {"name": "a search for hops in a learned potential, for the crystal as relaxed in r²SCAN", "program": "UPET 0.3.1, and the DFT code"}, "notes": ["The remaining notes are on the crystal's structure and ground state.", "The gap in r²SCAN is typically 20 to 30% too narrow, by our tests."], "structure": {"cell": {"a": 2.69, "c": 4.37}, "sites": [["Be", "2b", "1/3", "2/3", 0], ["O", "2b", "1/3", "2/3", 0.3777]], "relaxed_in": "r²SCAN", "starting_structure": "a measured one from the Crystallography Open Database"}, "ground_state": {"method": "r²SCAN", "program": "dft", "energy_above_hull_meV_per_atom": 0, "magnetic_order": "none"}, "notes_on_the_results": {"notes": ["No barrier is given for interstitial O, since the search in the learned potential failed to reach the saddle of a hop that may decide the barrier, and a second search, in PET-OMat, gave no sound path either. So DFT had no sound path to calculate. The search ran in the learned potential PET-MAD, in a supercell of 72 atoms that repeats every 8.1 Å, with the crystal's lattice held. The interstitial and its saddles were then relaxed again in a cell of 216 atoms (11.9 Å), whose energies are given. The potential has no notion of charge. The interstitial can rest in several forms. Form A is at (0.22, 0.45, 0.48), with 2 Be at 1.55 Å and 1 O at 1.38 Å. Form B, which is as low, is at (0.10, 0.55, 0.27), with 2 Be at 1.54 Å and 1 O at 1.38 Å. Energies are counted from the interstitial's lowest form. The interstitial's lowest hops are one from form A to form A, of 0.67 Å along ⟨1 −1 1⟩, with its saddle at 0.56 eV; one from form A to form B, of 2.96 Å, at 0.56 eV; one from form B to form B, of 0.71 Å along ⟨1 −1 1⟩, at 0.56 eV; one from form A to form B, of 0.71 Å along ⟨1 −1 1⟩, at 0.74 eV; one from form A to form A, of 2.31 Å, at 1.76 eV. Of 35 candidate hops, 5 were followed to a saddle. As the potential relaxes them, without DFT, the hops that it followed to a saddle cross the crystal in the ab plane at 0.56 eV, which is at best an upper limit. That figure doesn't count as a value. Halfway along, and roughly relaxed by the potential in the smaller cell, 2 hops whose saddles weren't reached lie at 0.01 eV and 0.02 eV. The search broke down there, so that is no result. One of their bands had its highest image at 24.03 eV when given up, which is no result either. The search was then repeated with PET-OMat as the potential. As the potential relaxes them, without DFT, the hops that it followed to a saddle cross the crystal in all three directions at 1.14 eV, which is at best an upper limit. That figure doesn't count as a value. Halfway along, and roughly relaxed by the potential in the smaller cell, 2 hops whose saddles weren't reached lie at 0.02 eV and 0.08 eV. The search broke down there, so that is no result. One of their bands had its highest image at 16.97 eV when given up, which is no result either. Every barrier, place, length and energy here, but the perfect crystal's, comes from structures that the learned potential relaxed and DFT didn't. Fixed settings of the search for hops, unless a run says otherwise: BFGS relaxes the defect's forms to 0.015 eV/Å or for 150 steps, whichever comes first. A band starts with 5 to 9 images between its ends, and has springs of 1 eV/Å² and the improved tangent. FIRE moves it to 0.3 eV/Å or for 25 steps, and then, with its top image climbing and looser limits for the others, to 0.04 eV/Å or for 80 steps. A band that passes a resting place is split there. A top image that hasn't settled is then moved on its own, by BFGS. A hop is given up if its ends relax to other places, if over 0.12 eV/Å is left on its top image, or if an atom jumps over 2.2 Å between images. In a larger cell BFGS relaxes each form and saddle to 0.01 eV/Å or for 110 steps, with a saddle kept from moving along its band. Any band still running 120 minutes into the search is stopped, and so is any relaxation at 180 minutes. Within one search, any second potential only recalculates the energies, with no atom moved, and its figures aren't given here."]}, "run_times": {"this_calculation": ["The learned potential PET-MAD, relaxations and nudged elastic bands for an interstitial's hops (73 atoms, at least 5 paths, minima and saddles relaxed again with 217 atoms): 54 min on 16 vCPUs (AMD EPYC).", "The learned potential PET-OMat, relaxations and nudged elastic bands for an interstitial's hops (73 atoms, at least 20 paths, minima and saddles relaxed again with 217 atoms): 39 min on 16 vCPUs (Intel Xeon).", "Together these used 25 vCPU-hours."]}}